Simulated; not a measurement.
{"formula": "Ra2Cu3O4Cl2", "space_group": "I4/mmm", "property": "Bader charges", "method": {"name": "r²SCAN+U (U = 3 eV on Cu), with Bader's analysis of the density", "program": "our DFT code", "known_error": "In our tests on over 100 crystals, our DFT code's and VASP's mean charges of an element differed by 0.01 e in the median, and by about 0.3 e at most, in perchlorates, where our DFT code's match a calculation with all the electrons."}, "notes": ["A Bader charge is not an oxidation state: in a salt it's usually smaller, and in an alloy it also counts how the atoms share the space.", "Our own script averages the atoms' charges, and gives any maximum of the density on a bond between two like atoms of a non-metal or metalloid to those atoms.", "The values leave out spin–orbit coupling.", "The remaining notes are on the crystal's structure and ground state.", "Nearly all the compounds of Ra from which the hull is built are copies of like elements' compounds, so a missing competing phase is likelier than usual.", "In our tests on ten oxides and oxychlorides of divalent Cu, the gap in r²SCAN with a U missed measured ones by 0.4 eV on average, and was from 1.0 too narrow to 0.4 too wide.", "r²SCAN+U can choose the wrong magnetic order, or give one to a crystal that really has none."], "caution": "The crystal's structure or ground state is in some doubt; see the notes after the results.", "structure": {"cell": {"a": 5.533, "c": 14.962}, "sites": [["Ra", "4e", 0, 0, 0.3634], ["Cu", "2a", 0, 0, 0], ["Cu", "4c", 0, 0.5, 0], ["O", "8h", 0.2467, 0.2467, 0], ["Cl", "4d", 0, 0.5, 0.25]], "relaxed_in": "r²SCAN+U (U = 3 eV on Cu)", "starting_structure": "a guess, made by putting other elements into another crystal's structure, with its cell estimated from like compounds, by learned potentials and a fit to DFT's volumes"}, "values": {"mean_charges_e": {"Ra": 1.64, "Cu": 1.1, "O": -1.23, "Cl": -0.84}, "mean_basin_volumes_Å3": {"Ra": 28.9, "Cu": 13.0, "O": 14.3, "Cl": 35.6}}, "ground_state": {"method": "r²SCAN+U", "program": "our DFT code", "energy_above_hull_meV_per_atom": 5, "magnetic_order": "ferrimagnetic", "kind_of_order_is_decided_in_this_method": false}, "notes_on_the_results": {"notes": ["The remaining notes are on the crystal's structure and ground state.", "The magnetic order is undecided, since most of the net moment is that of Cu spins, alone or in chains or layers, on which the other spins' couplings largely cancel, and no order was obtained that differs only in that these alternate."]}, "run_times": {"this_property": ["Our DFT code, r²SCAN+U single point with Bader charges (11 atoms, 200 k-points, spin-polarised): 27 s on 16 vCPUs (Intel Xeon)."]}}